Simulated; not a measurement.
{"formula": "LiSrBS3", "space_group": "Pnma", "property": "orbital make-up of the electronic states", "method": {"name": "r²SCAN, with Löwdin's projections of the states", "program": "our DFT code", "known_error": "In our tests on 61 crystals, our DFT code and VASP agreed within 0.05 eV on a centre and 1 point on a share nine times in ten, but another choice of orbitals often changes a share by 10 to 60% of itself, and typically moves a centre by 0.1 eV, or by 0.3 for an early metal's d and 0.7 for a metal's p."}, "notes": ["Our DFT code projects the states on free atoms' orbitals, made orthogonal by Löwdin's method, and our own script averages over energy, so counts and shares are approximate.", "A shell's centre is the mean energy of the middle 80% of its filled states, over all its element's atoms, and its marks are the means around their 10% and 90% points. Its count includes its share of the bonds, so a formally empty shell has one too.", "Energies are from the valence-band top, and states are counted down to −17 eV. A shell may have gaps between its marks, so its centre is a mean and needn't be a level. Weight in a distant band can pull a mark far out, and the centre too.", "The shares of the highest filled and the lowest empty state are means over any states that are degenerate with them. Those within 0.3 eV can differ, since a flatter band nearby can outweigh that state.", "The rest of the states lies in shells that aren't named, such as most elements' outer s, or in no orbital, as between the atoms. Most metals' empty p shells aren't projected on, so their neighbours' counts and shares take in part of that weight.", "The empty d shell of Sr is projected on for the shares, and not for the counts.", "The d shell of Sr is wide enough to take in part of the neighbours' states, so its weight in the filled states can be too high.", "The remaining notes are on the crystal's structure and ground state.", "The gap in r²SCAN is typically 20 to 30% too narrow, by our tests."], "values": {"filled_shells": {"B 2p": {"electrons_per_atom": 2.4, "centre_eV": null, "lower_mark_eV": null, "upper_mark_eV": -2.7}, "S 3p": {"electrons_per_atom": 4.9, "centre_eV": -2.09, "lower_mark_eV": -4.8, "upper_mark_eV": -0.6}}, "shares_within_0.3_eV_of_the_valence_band_top_percent": {"S 3p": 95, "Sr 4d": 3, "the rest": 2}, "shares_within_0.3_eV_of_the_conduction_band_bottom_percent": {"B 2p": 46, "Sr 4d": 25, "S 3p": 20, "the rest": 10}, "shares_of_the_highest_filled_state_percent": {"S 3p": 97, "Sr 4d": 2, "the rest": 1}, "shares_of_the_lowest_empty_state_percent": {"B 2p": 48, "Sr 4d": 29, "S 3p": 15, "the rest": 7}}, "structure": {"cell": {"a": 7.554, "b": 9.118, "c": 7.071}, "sites": [["Li", "4a", 0, 0, 0], ["Sr", "4c", 0.1422, 0.25, 0.4725], ["B", "4c", 0.2135, 0.25, 0.0385], ["S", "4c", 0.023, 0.25, 0.878], ["S", "8d", 0.1969, 0.5793, 0.6321]], "relaxed_in": "r²SCAN", "starting_structure": "a measured one from the Crystallography Open Database"}, "ground_state": {"method": "r²SCAN", "program": "our DFT code", "energy_above_hull_meV_per_atom": 0, "magnetic_order": "none"}, "notes_on_the_results": {"notes": ["Part of B 2p lies far down, among the s bands, which pull its lower mark down to −12.1 eV, and can pull its centre too, which comes out at −6.29 eV, so neither is given as a value."]}, "run_times": {"this_property": ["Our DFT code, r²SCAN single point with density of states, 2 runs (24 atoms, 48 k-points, 384-point k-mesh for the density of states): 32 to 43 s each on 16 vCPUs (AMD EPYC).", "Of these, the runs added for the analysis of the shells (methods run: r²SCAN) used 11 vCPU-minutes.", "Of these, the runs added for the analysis of the band edges (methods run: r²SCAN) used 8.5 vCPU-minutes.", "A calculation may also rest on runs that weren't added for it."]}}